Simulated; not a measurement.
{"formula": "ScCoSb", "space_group": "F-43m", "property": "magnetic ordering temperature, exchange couplings and magnons", "method": {"name": "r²SCAN linear response, with a classical Monte Carlo", "program": "The DFT code and UppASD 6.0.2"}, "notes": ["The spins are turned slightly, with all the electrons free to relax, and the energy is mapped on E = −Σ J e·e over pairs of unit vectors, so a positive J favours parallel spins.", "The Curie–Weiss temperature is much rougher than an ordering temperature, and can have the wrong sign where couplings compete.", "A coupling's neighbours are the number of such pairs that an atom of its first site has, on average.", "The values leave out spin–orbit coupling.", "The remaining notes are on the crystal's structure and ground state.", "r²SCAN puts the magnetic metals Cr, Fe and Co too low in energy beside many of their compounds, so one that has been made can seem unstable, most of all where that element is among its competing phases.", "r²SCAN can give a metal moments that are too large, or that the real one lacks, and can choose the wrong order."], "caution": "Some of these results are doubtful; see the notes after them.", "structure": {"cell": {"a": 6.1}, "sites": [["Sc", "4a", 0, 0, 0], ["Co", "4c", 0.25, 0.25, 0.25], ["Sb", "4b", 0.5, 0.5, 0.5]], "relaxed_in": "r²SCAN", "starting_structure": "a calculated one from the Open Quantum Materials Database"}, "values": {"neel_temperature_K": 70, "mean_field_temperature_K": 106, "curie_weiss_temperature_K": 41, "model_keeps_the_order": true, "magnon_bandwidth_meV": 122, "fastest_magnon_speed_km_per_s": 24, "slowest_magnon_speed_km_per_s": 13, "mean_spins_with_what_they_induce_μB": {"Co": 0.91}, "chief_couplings": [{"pair": "Co–Co", "distance_Å": 4.31, "neighbours": 12, "spins": "67% opposed", "J_meV": -2.28}, {"pair": "Co–Co", "distance_Å": 6.1, "neighbours": 2, "spins": "parallel", "J_meV": 5.21}, {"pair": "Co–Co", "distance_Å": 6.1, "neighbours": 4, "spins": "parallel", "J_meV": 3.08}, {"pair": "Co–Co", "distance_Å": 7.47, "neighbours": 8, "spins": "parallel", "J_meV": 0.31}, {"pair": "Co–Co", "distance_Å": 7.47, "neighbours": 16, "spins": "opposed", "J_meV": -0.08}, {"pair": "Co–Co", "distance_Å": 8.63, "neighbours": 4, "spins": "parallel", "J_meV": -0.51}, {"pair": "Co–Co", "distance_Å": 8.63, "neighbours": 8, "spins": "parallel", "J_meV": 0.18}, {"pair": "Co–Co", "distance_Å": 9.64, "neighbours": 24, "spins": "67% opposed", "J_meV": {"from": 0.22, "to": 0.31}}, {"pair": "Co–Co", "distance_Å": 11.41, "neighbours": 48, "spins": "67% opposed", "J_meV": 0.1}]}, "ground_state": {"method": "r²SCAN", "program": "dft", "energy_above_hull_meV_per_atom": 129, "magnetic_order": "antiferromagnetic"}, "notes_on_the_results": {"notes": ["In this calculation it is a metal.", "All of one atom's couplings add up to: Co +32.5 meV. In such a sum each counts as positive where it favours this order. The model fades them out between 12 and 24 Å, and each sum is of the faded ones, though the chief couplings are given whole. Pairs that the crystal's symmetry relates have different couplings in this order, which no Heisenberg model on a rigid lattice would give. One cause may be that the order strains the cell, so that the pairs' lengths differ from those listed by up to 0.02 Å. The couplings are therefore averaged for all but the magnons, and then add up to: Co +27.3 meV. In the model, parallel spins lie 8.4 meV per spin above this order, with the structure held.", "In the model this order is stable against every small turn, so no spiral, canting or other order lies lower.", "Moments this small change their size as they turn, which the model leaves out, so the temperatures may be wrong by a factor of two or more. Couplings that oppose this order cancel 44% of those that favour it. The Monte Carlo's figure is sensitive to errors in that share.", "The magnons are from linear spin-wave theory without anisotropy. The higher magnons would be broadened by the electrons' spin flips. The model holds these small moments at a fixed size, so its magnons may be far off.", "The response is on a k-mesh of 864 points, with a smearing of 0.1 eV.", "A metal's distant couplings converge slowly. In our test on 142 metals of up to 16 atoms, by the force theorem, a k-mesh 1.5 times as fine, with the couplings faded out by 36 Å, changed the mean-field temperature by a median 1%. It changed those stiffnesses and magnon speeds that we would give as values by a median 3%, and one in ten by over 14%, and it reversed the order's stability against small turns in 9 of the metals.", "The remaining notes are on the crystal's structure and ground state.", "Another structure of this formula, one built by analogy with a form of ScCoP, in space group Pnma, lies 31 meV per atom below the crystal."]}, "run_times": {"this_property": ["r²SCAN single point (6 atoms, 150 k-points, spin-polarised, light settings): 15 s on 4 vCPUs (AMD EPYC).", "r²SCAN single point with exchange couplings (6 atoms, 864 k-points, spin-polarised): 10 min on 8 vCPUs (Intel Xeon).", "UppASD, classical Heisenberg Monte Carlo temperature scan with the model's ground state and spin waves (2 spins and 990 couplings per cell, supercells of some thousands of spins): 6.4 min on 2 vCPUs (Intel Xeon).", "Together these used 94 vCPU-minutes."]}}